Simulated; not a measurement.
{"formula": "VMnPd3", "space_group": "C2/c", "property": "electric field gradients and quadrupole couplings", "method": {"name": "r²SCAN", "program": "our DFT code", "known_error": "In our tests on 74 crystals, none a known magnet or with a U, 83 quadrupole couplings lay typically 10% from the measured ones, but small ones can be far off, and in four salts with nearly degenerate d orbitals Fe's Mössbauer splittings were mostly 1.6 to 3 times too large."}, "notes": ["The gradients are for atoms at rest. Vzz is the tensor's principal value of largest size. A coupling is the size of eQVzz/h, for the isotope's tabulated quadrupole moment Q (Stone, IAEA, INDC(NDS)-0833, 2021). A site's number counts its element's sites in the structure's order.", "The gradients are those of the magnetic state, whose order, uneven filling of the orbitals or slight distortion can give a site a gradient or an asymmetry that the structure's symmetry forbids. Where it makes a site's atoms differ, the largest is given. An NQR line leaves out the hyperfine field of that order, which would split it.", "The remaining notes are on the crystal's structure and ground state.", "r²SCAN can give a metal moments that are too large, or that the real one lacks, and can choose the wrong order."], "caution": "Some of these results are doubtful; see the notes after them.", "structure": {"cell": {"a": 4.69, "b": 13.962, "c": 4.687, "beta": 107.35}, "sites": [["V", "4e", 0, 0.1471, 0.25], ["Mn", "4e", 0, 0.3519, 0.25], ["Pd", "4e", 0, 0.5535, 0.25], ["Pd", "4e", 0, 0.7501, 0.25], ["Pd", "4e", 0, 0.9472, 0.25]], "relaxed_in": "r²SCAN", "starting_structure": "a calculated one from the Alexandria database"}, "values": {"sites": {"V": {"Vzz_1e21_V_per_m2": 0.81, "asymmetry": 0.78, "Vzz_axis": "along its bonds to Mn and Pd", "isotope": "51V", "quadrupole_coupling_size_MHz": 1.02, "highest_NQR_line_MHz": 0.205}, "Mn": {"Vzz_1e21_V_per_m2": 0.95, "asymmetry": 0.98, "isotope": "55Mn", "quadrupole_coupling_size_MHz": 7.62, "highest_NQR_line_MHz": 2.02}, "Pd1": {"Vzz_1e21_V_per_m2": 3.79, "asymmetry": 0.45, "isotope": "105Pd", "quadrupole_coupling_size_MHz": 60.5, "highest_NQR_line_MHz": 17.5}, "Pd2": {"Vzz_1e21_V_per_m2": 2.53, "asymmetry": 0.93, "isotope": "105Pd", "quadrupole_coupling_size_MHz": 40.4, "highest_NQR_line_MHz": 10.8}, "Pd3": {"Vzz_1e21_V_per_m2": -3.81, "asymmetry": 0.67, "isotope": "105Pd", "quadrupole_coupling_size_MHz": 60.7, "highest_NQR_line_MHz": 17.0}}}, "ground_state": {"method": "r²SCAN", "program": "our DFT code", "energy_above_hull_meV_per_atom": 47, "magnetic_order": "antiferromagnetic"}, "notes_on_the_results": {"notes": ["By Löwdin's projections, V's d orbitals hold 3.78 electrons, and dxy + dx²−y² − (dxz + dyz)/2 − dz² is +0.04, with z along the axis of Vzz. These counts move charge from anions to cations, so they compare only between sites with like neighbours, and to about 0.03 electron. A positive imbalance makes Vzz more positive, but uneven p orbitals, which aren't counted, often outweigh it.", "The gradient at Pd1, Pd2 and Pd3 is what is left of large parts that cancel. In our repeats of gradients over 0.3 × 10²¹ V/m² that passed our other checks, our DFT code's and VASP's sizes differed by over a quarter at 3 of 36 sites of Pd and 12 of 55 of Pt.", "At Mn, Pd1, Pd2 and Pd3, a coarser mesh of k-points may change the gradient by up to a quarter, or by 0.04 × 10²¹ V/m² where it is small.", "Where the asymmetry is near 1, Vzz's sign and axis say little."]}, "run_times": {"this_property": ["Our DFT code, r²SCAN single point with electric field gradients, 2 runs (20 atoms, spin-polarised): 3.3 min (324 k-points) and 32 min (672 k-points) on 16 vCPUs (AMD EPYC).", "Our DFT code, r²SCAN single point (20 atoms, 324 k-points, spin-polarised): 4.4 min on 16 vCPUs (AMD EPYC).", "Together these used 11 vCPU-hours."]}}